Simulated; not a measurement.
{"formula": "Y4GaTe3", "space_group": "P2/c", "property": "band gap", "method": {"name": "HSE06, without phonons or spin–orbit coupling, but for the values that name the coupling", "program": "dft", "known_error": "In our tests HSE06 closed several narrow gaps, of up to 0.3 eV, and an optical one of 0.75 eV. A zero can also be false where the real crystal has a lower symmetry."}, "notes": ["The calculation keeps the crystal's symmetry, so it could miss a gap that needs orbitals or charges to order, or atoms to pair."], "values": {"band_gap_eV": 0.0, "band_gap_with_spin_orbit_eV": 0.0}, "structure": {"cell": {"a": 7.511, "b": 8.646, "c": 7.437, "beta": 109.29}, "sites": [["Y", "4g", 0.2266, 0.114, 0.0016], ["Y", "4g", 0.2334, 0.3538, 0.4813], ["Ga", "2e", 0, 0.1228, 0.25], ["Te", "2e", 0, 0.6217, 0.25], ["Te", "2f", 0.5, 0.3807, 0.25], ["Te", "2f", 0.5, 0.8748, 0.25]], "relaxed_in": "r²SCAN+rVV10", "starting_structure": "a calculated one from the Alexandria database"}, "ground_state": {"method": "r²SCAN+rVV10", "program": "dft", "energy_above_hull_meV_per_atom": 0, "band_gap_eV": 0.0, "band_gap_with_spin_orbit_eV": 0.0, "magnetic_order": "none"}, "notes_on_the_results": {"notes": ["When HSE06 is made self-consistent with spin–orbit coupling, there is still no gap."]}, "run_times": {"this_property": ["HSE06 single point with band energies (16 atoms, 40 k-points, bands at 9 k-points): 43 s on 32 vCPUs (AMD EPYC).", "r²SCAN+SOC single point with band energies (16 atoms, 60 k-points, with a search for the band edges over many further k-points): 61 s on 16 vCPUs (AMD EPYC).", "HSE06+SOC single point with band energies (16 atoms, 40 k-points, bands at 4 k-points): 16 min on 8 vCPUs (AMD EPYC).", "r²SCAN single point (16 atoms, 3×3×3 k-mesh): 15 s on 4 vCPUs (AMD EPYC).", "r²SCAN single point (16 atoms, 192 k-points): 16 s on 16 vCPUs (AMD EPYC).", "r²SCAN single point with band energies (16 atoms, 120 k-points, bands at 171 k-points): 28 s on 16 vCPUs (AMD EPYC).", "Together these used 3.0 vCPU-hours."]}}